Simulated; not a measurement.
{"formula": "ScGe2TaO8", "space_group": "I-4m2", "property": "surface energy and band edges", "of": {"face": "(1 1 0)", "terminations": ["2 O, with GeTa at 0.85 Å beneath it as cut", "2 O, with ScGe at 0.91 Å beneath it as cut"]}, "method": {"name": "r²SCAN on a slab", "program": "dft"}, "notes": ["The cut breaks 6.9 Sc–O (2.10 Å) and 6.9 Ta–O (2.03 Å) bonds per nm², for the two new faces together.", "The slab's two sides differ, so its energy and stress are their means, and any pair of numbers is in the order of the terminations.", "The slab is bare and stoichiometric. A learned potential (PET-OMat) chose its cut.", "The values leave out spin–orbit coupling.", "The remaining notes are on the crystal's structure and ground state.", "In a wide-gap oxide of Ti, V, Nb, Ta, Mo or W, the gap in r²SCAN is typically 0 to 15% below the measured edge of absorption, by our tests."], "caution": "Some of these results are doubtful; see the notes after them.", "structure": {"cell": {"a": 6.572, "c": 6.209}, "sites": [["Sc", "2a", 0, 0, 0], ["Ge", "2b", 0, 0, 0.5], ["Ge", "2c", 0, 0.5, 0.25], ["Ta", "2d", 0, 0.5, 0.75], ["O", "8i", 0.1965, 0, 0.3125], ["O", "8i", 0.3163, 0, 0.9526]], "relaxed_in": "r²SCAN", "starting_structure": "a calculated one from the Alexandria database", "slab": {"atoms": 60, "thickness_A": 23.2, "surface_cell": {"a": 5.59, "b": 5.59, "gamma": 112.5}}}, "values": {"mean_surface_energy_J_per_m2": null, "ionisation_energy_eV": null, "electron_affinity_eV": null}, "ground_state": {"method": "r²SCAN", "program": "dft", "energy_above_hull_meV_per_atom": 76, "magnetic_order": "none"}, "notes_on_the_results": {"notes": ["As cut, the slab has an electric field inside, from a polar cut or from charge that passes between its sides, and it wasn't relaxed. Another termination of this face needn't have one. Such a field tilts a slab's levels, and makes its energy depend on its thickness. So its figures are unreliable, and none is given as a value."], "on_the_method": {"known_error": "None applies, since it gives no value."}}, "run_times": {"this_property": ["The learned potential PET-OMat, first guess at the structure, which DFT may not use (12 atoms): 9 s on 4 vCPUs (Intel Xeon).", "The learned potential PET-OMat, screening and relaxations of candidate slabs, 5 runs (at most 128 atoms): from 98 s (1 face) to 9.2 min (13 faces) on 16 vCPUs (Intel Xeon), summing to 22 min.", "r²SCAN relaxation in a fixed cell, 6 runs (cell with vacuum): from 17 s (48 atoms, 9 k-points, 6 steps) to 92 s (60 atoms, 6 k-points, 6 steps) on 16 vCPUs, summing to 6.2 min.", "r²SCAN single point, 20 runs: from 10 s (60 atoms, 4 k-points, cell with vacuum) to 5.0 min (108 atoms, 40 k-points, cell with vacuum) on 16 vCPUs, summing to 27 min.", "r²SCAN single point, 6 runs: from 10 s (12 atoms, 128 k-points) to 47 s (48 atoms, 4 k-points, cell with vacuum) on 4 vCPUs (Intel Xeon), summing to 2.1 min.", "r²SCAN single point with band energies, 3 runs (cell with vacuum): from 74 s (96 atoms, 8 k-points, bands at 17 k-points) to 2.0 min (72 atoms, 16 k-points, bands at 16 k-points) on 16 vCPUs, summing to 5.0 min.", "r²SCAN single point with band energies, 2 runs (12 atoms, bands at 1 k-point): 20 s (32 k-points) and 21 s (4×4×4 k-mesh) on 4 vCPUs (Intel Xeon).", "HSE06 single point with band energies (12 atoms, 32 k-points, bands at 3 k-points): 15 s on 16 vCPUs (AMD EPYC).", "HSE06 single point, 3 runs (cell with vacuum): from 51 s (60 atoms, 4 k-points) to 77 s (48 atoms, 4 k-points) on 16 vCPUs, summing to 3.4 min.", "Together these used 17 vCPU-hours.", "These runs were for 5 cuts of its faces together."]}}